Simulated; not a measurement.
{"formula": "Rb(H2SeO3)(HSeO3)", "space_group": "P2_12_12_1", "property": "an insulator's quasiparticle gap, with spin–orbit coupling", "method": {"name": "G₀W₀ with spin–orbit coupling, starting from the crystal as relaxed in r²SCAN", "program": "dft", "run_in": "G₀W₀ with spin–orbit coupling", "as_run": ["G₀W₀ from r²SCAN, by the DFT code, on the structure that r²SCAN relaxed in the DFT code, with the screening's full dependence on frequency and without phonons. Each band edge is then moved as spin–orbit coupling moves it in r²SCAN."], "by_quantity": ["band gap, least direct gap: G₀W₀ from r²SCAN, plus r²SCAN's shift by spin–orbit coupling"], "in_general": "One step of many-body perturbation theory corrects the band edges, usually r²SCAN's. With elements beyond Ni, each then moves as spin–orbit coupling moves it in r²SCAN. Excitons and phonons are left out. On 23 heavy-atom crystals it missed measured gaps by 0.2 eV on average and 0.9 at worst, mostly too wide. Beyond those, CsF's was 0.8 too narrow. Copper's filled d levels make gaps about 1 eV too narrow, probably partly because our basis is incomplete. The DFT code calculates the quasiparticle levels, and r²SCAN's with and without the coupling. Our own scripts extrapolate the first in plane waves and k-points, interpolate them onto the crystal's denser bands, and add the coupling's effect.", "caveats": ["No parameter was fitted to measurement, but r²SCAN is G₀W₀'s usual start here because it came nearest to measured gaps in tests, which may have included this crystal."]}, "notes": ["G₀W₀ from r²SCAN, by the DFT code, on the structure that r²SCAN relaxed in the DFT code, with the screening's full dependence on frequency and without phonons. Each band edge is then moved as spin–orbit coupling moves it in r²SCAN."], "caution": "Some of these results are doubtful; see the notes after them.", "values": {"band_gap_by_G₀W₀_plus_r²SCAN's_shift_by_spin–orbit_coupling_in_eV": 7.11, "least_direct_gap_by_G₀W₀_plus_r²SCAN's_shift_by_spin–orbit_coupling_in_eV": 7.23, "excess_of_the_least_direct_gap_over_the_band_gap_by_G₀W₀_plus_r²SCAN's_shift_by_spin–orbit_coupling_in_eV": 0.11}, "structure": {"cell": {"a": 5.941, "b": 6.268, "c": 17.84}, "sites": [["Rb", "4a", 0.016, 0.0224, 0.3341], ["H", "4a", 0.0269, 0.2485, 0.7174], ["H", "4a", 0.1502, 0.0416, 0.1375], ["H", "4a", 0.2275, 0.7041, 0.5158], ["Se", "4a", 0.0215, 0.9171, 0.9945], ["Se", "4a", 0.0378, 0.4476, 0.8557], ["O", "4a", 0.0276, 0.4461, 0.4129], ["O", "4a", 0.055, 0.72, 0.8311], ["O", "4a", 0.1742, 0.3234, 0.7879], ["O", "4a", 0.2053, 0.5654, 0.5444], ["O", "4a", 0.2389, 0.9025, 0.6773], ["O", "4a", 0.2437, 0.0721, 0.9769]], "relaxed_in": "r²SCAN", "starting_structure": "a measured one from the Crystallography Open Database"}, "notes_on_the_results": {"notes": ["Band gap in G₀W₀, with spin–orbit coupling: 7.11 eV, indirect, from the zone-boundary point k = (0, 0.5, 0) to Γ. The least direct gap is 7.23 eV, at the zone-boundary point k = (0, 0.5, 0). Here k is in the reciprocal axes of the conventional cell. Without the coupling the band gap is 7.12 eV. The steps and the error that follow are of that gap.", "In r²SCAN, G₀W₀'s two edge states lie 4.62 eV apart. With bare exact exchange in place of r²SCAN's exchange and correlation they would lie 13.1 eV apart, so screening takes back 6.0 eV. The quasiparticles' weights Z are 0.79 at the top and 0.83 at the bottom.", "Convergence: 9 k-points, with the screening and the empty bands cut off at 100 eV, give an unconverged 6.84 eV. Extrapolating the mesh, from 4 and 9 points, changes that by −0.04 eV. Extrapolating the basis, by runs with harder PAW files and cutoffs of up to 260 eV on a coarser mesh, and by a remainder that is fitted to higher cutoffs in small cells, changes it by +0.32 eV. An edge lies between the mesh's points, where the correction is interpolated. The numerical error is about ±0.08 eV, mostly from the basis."], "on_the_method": {"caveats": ["An edge lies between the mesh's points, where the correction is interpolated. The numerical error is about ±0.08 eV, mostly from the basis."], "uncertainty_of_the_calculation": {"band gap": "0.08 eV"}}}, "run_times": {"this_calculation": ["G₀W₀@r²SCAN quasiparticle energies with their ground state, 3 runs (48 atoms): from 46 s (2 k-points, 1,783 bands, 105 eV screening cutoff) to 3.0 min (9 k-points, 1,669 bands, 100 eV screening cutoff) on 16 vCPUs, summing to 4.9 min.", "G₀W₀@r²SCAN quasiparticle energies with their ground state (48 atoms, 2 k-points, 1,669 bands, 100 eV screening cutoff): 40 s on 4 vCPUs (AMD EPYC).", "G₀W₀@r²SCAN quasiparticle energies with their ground state, 2 runs (48 atoms, 2 k-points): 59 s (3,357 bands, 165 eV screening cutoff) and 3.5 min (6,484 bands, 260 eV screening cutoff) on 60 vCPUs (AMD EPYC).", "r²SCAN single point with band energies, 2 runs (48 atoms, 18 k-points): 17 s (bands at 4 k-points) and 32 s (bands at 2 k-points) on 16 vCPUs (AMD EPYC).", "r²SCAN+SOC single point with band energies (48 atoms, 18 k-points, with a search for the band edges over many further k-points): 1.8 min on 16 vCPUs (AMD EPYC).", "Together these used 6.6 vCPU-hours."]}}